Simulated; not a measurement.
{"formula": "Sr8Rh3TaO16", "space_group": "I-4", "property": "electric field gradients and quadrupole couplings", "method": {"name": "r²SCAN", "program": "dft", "known_error": "In our tests on 74 crystals, none a known magnet or with a U, 83 quadrupole couplings lay typically 10% from the measured ones, but small ones can be far off, and in four salts with nearly degenerate d orbitals Fe's Mössbauer splittings were mostly 1.6 to 3 times too large."}, "notes": ["The gradients are for atoms at rest. Vzz is the tensor's principal value of largest size. A coupling is the size of eQVzz/h, for the isotope's tabulated quadrupole moment Q (Stone, IAEA, INDC(NDS)-0833, 2021). A site's number counts its element's sites in the structure's order.", "Spin–orbit coupling is left out, which can move the gradients at and beside Ta. In our tests it moved some heavy elements' by next to nothing, and Bi's in Bi₂Se₃ by over half.", "The gradients are those of the magnetic state, whose order, uneven filling of the orbitals or slight distortion can give a site a gradient or an asymmetry that the structure's symmetry forbids. Where it makes a site's atoms differ, the largest is given. An NQR line leaves out the hyperfine field of that order, which would split it.", "The remaining notes are on the crystal's structure and ground state.", "Without a U, r²SCAN can turn an insulating oxide or halide with moments into a metal.", "The magnetic orders were compared without spin–orbit coupling, which is strong on Rh, and can change which is lowest.", "r²SCAN can give a metal moments that are too large, or that the real one lacks, and can choose the wrong order."], "caution": "Some of these results are doubtful; see the notes after them.", "structure": {"cell": {"a": 5.515, "c": 25.585}, "sites": [["Sr", "4e", 0, 0, 0.1753], ["Sr", "4e", 0, 0, 0.3247], ["Sr", "4f", 0, 0.5, 0.0734], ["Sr", "4f", 0, 0.5, 0.5721], ["Rh", "2a", 0, 0, 0], ["Rh", "2b", 0, 0, 0.5], ["Rh", "2c", 0, 0.5, 0.25], ["Ta", "2d", 0, 0.5, 0.75], ["O", "4e", 0, 0, 0.0805], ["O", "4e", 0, 0, 0.4195], ["O", "4f", 0, 0.5, 0.1686], ["O", "4f", 0, 0.5, 0.6706], ["O", "8g", 0.2089, 0.2911, 0.0002], ["O", "8g", 0.2362, 0.2407, 0.75]], "relaxed_in": "r²SCAN", "starting_structure": "a guess, made by putting other elements into another crystal's structure, and relaxing or resizing it with learned potentials"}, "values": {"sites": {"Sr1": {"Vzz_1e21_V_per_m2": -3.48, "asymmetry": 0.78, "isotope": "87Sr", "quadrupole_coupling_size_MHz": 25.6, "highest_NQR_line_MHz": 4.06}, "Sr2": {"Vzz_1e21_V_per_m2": -3.48, "asymmetry": 0.78, "isotope": "87Sr", "quadrupole_coupling_size_MHz": 25.6, "highest_NQR_line_MHz": 4.06}, "Sr3": {"Vzz_1e21_V_per_m2": -6.53, "asymmetry": 0.95, "isotope": "87Sr", "quadrupole_coupling_size_MHz": 48.2, "highest_NQR_line_MHz": 7.41}, "Sr4": {"Vzz_1e21_V_per_m2": 5.97, "asymmetry": 0.93, "isotope": "87Sr", "quadrupole_coupling_size_MHz": 44.1, "highest_NQR_line_MHz": 6.8}, "Rh1": {"Vzz_1e21_V_per_m2": 2.3, "asymmetry": 0.0}, "Rh2": {"Vzz_1e21_V_per_m2": 2.3, "asymmetry": 0.0}, "Rh3": {"Vzz_1e21_V_per_m2": -5.45, "asymmetry": 0.0}, "Ta": {"Vzz_1e21_V_per_m2": 8.6, "asymmetry": 0.0, "isotope": "181Ta", "quadrupole_coupling_size_MHz": 659, "highest_NQR_line_MHz": 141}, "O1": {"Vzz_1e21_V_per_m2": 8.63, "asymmetry": 0.04, "Vzz_axis": "along c (towards a neighbouring Rh)", "isotope": "17O", "quadrupole_coupling_size_MHz": 5.34, "highest_NQR_line_MHz": 1.6}, "O2": {"Vzz_1e21_V_per_m2": 8.63, "asymmetry": 0.04, "Vzz_axis": "along c (towards a neighbouring Rh)", "isotope": "17O", "quadrupole_coupling_size_MHz": 5.34, "highest_NQR_line_MHz": 1.6}, "O3": {"Vzz_1e21_V_per_m2": 7.58, "asymmetry": 0.02, "Vzz_axis": "along c (towards a neighbouring Rh)", "isotope": "17O", "quadrupole_coupling_size_MHz": 4.69, "highest_NQR_line_MHz": 1.41}, "O4": {"Vzz_1e21_V_per_m2": 0.06, "asymmetry": 0.77, "Vzz_axis": "at right angles to c", "isotope": "17O", "quadrupole_coupling_size_MHz": 0.036, "highest_NQR_line_MHz": 0.01}, "O5": {"Vzz_1e21_V_per_m2": 12.6, "asymmetry": 0.17, "Vzz_axis": "at right angles to c (towards a neighbouring Rh)", "isotope": "17O", "quadrupole_coupling_size_MHz": 7.78, "highest_NQR_line_MHz": 2.32}, "O6": {"Vzz_1e21_V_per_m2": 5.89, "asymmetry": 0.03, "Vzz_axis": "at right angles to c (along its bonds to Rh and Ta)", "isotope": "17O", "quadrupole_coupling_size_MHz": 3.64, "highest_NQR_line_MHz": 1.09}}}, "ground_state": {"method": "r²SCAN", "program": "dft", "energy_above_hull_meV_per_atom": 2, "magnetic_order": "ferromagnetic", "kind_of_order_is_decided_in_this_method": false}, "notes_on_the_results": {"notes": ["At Sr1, Sr2, Sr3, Sr4, Rh1, Rh2, Rh3 and Ta, a coarser mesh of k-points may change the gradient by up to a quarter, or by 0.04 × 10²¹ V/m² where it is small.", "Where the asymmetry is near 1, Vzz's sign and axis say little.", "The remaining notes are on the crystal's structure and ground state.", "The magnetic order is undecided, since the lowest states are too close to rank with confidence."]}, "run_times": {"this_property": ["r²SCAN single point with electric field gradients, 2 runs (28 atoms, spin-polarised): 81 s (128 k-points) and 2.6 min (256 k-points) on 16 vCPUs (AMD EPYC).", "r²SCAN single point (28 atoms, 512 k-points, spin-polarised): 6.1 min on 16 vCPUs (AMD EPYC).", "Together these used 2.7 vCPU-hours."]}}